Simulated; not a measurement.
{"formula": "Co4RuAl5", "space_group": "P4/mmm", "property": "Mössbauer parameters", "of": {"nucleus": "99Ru"}, "method": {"name": "r²SCAN", "program": "dft", "known_error": "In our tests its isomer shifts missed 11 measured ones by 0.06 mm/s on average, of a range of 1.9."}, "notes": ["The parameters are for atoms at rest. Velocities are for the γ ray of 89.4 keV. The coupling is eQVzz, for the excited level's tabulated quadrupole moment Q of +231 mb (Stone, IAEA, INDC(NDS)-0833, 2021).", "The hyperfine field rests on the calculated magnetic order, leaves out its orbital and dipolar parts, which can be as large, and isn't given as a value. In our tests on two oxides, with parallel spins, it was 0.9 and 2.9 times the measured one.", "The isomer shift is against Ru metal, from the density at the nucleus by a straight line that is fitted to the measured shifts of 11 sites. Four of those are complex ions, which we calculated in salts of our own choice. We haven't compared this nucleus's calculated couplings with measured ones.", "The gradients are those of the magnetic state, whose order, uneven filling of the orbitals or slight distortion can give a site a gradient or an asymmetry that the structure's symmetry forbids.", "The remaining notes are on the crystal's structure and ground state.", "r²SCAN puts the magnetic metals Cr, Fe and Co too low in energy beside many of their compounds, so one that has been made can seem unstable, most of all where that element is among its competing phases.", "r²SCAN can give a metal moments that are too large, or that the real one lacks, and can choose the wrong order."], "caution": "Some of these results are doubtful; see the notes after them.", "structure": {"cell": {"a": 2.882, "c": 14.232}, "sites": [["Co", "2g", 0, 0, 0.2067], ["Co", "2g", 0, 0, 0.4021], ["Ru", "1a", 0, 0, 0], ["Al", "1d", 0.5, 0.5, 0.5], ["Al", "2h", 0.5, 0.5, 0.1059], ["Al", "2h", 0.5, 0.5, 0.3032]], "relaxed_in": "r²SCAN", "starting_structure": "a calculated one from the Alexandria database"}, "values": {"sites": {"Ru": {"isomer_shift_mm_per_s": -0.34, "quadrupole_coupling_mm_per_s": 0.24, "Vzz_1e21_V_per_m2": 3.08, "asymmetry": 0.74, "Vzz_axis": "along c", "contact_hyperfine_field_T": null}}}, "ground_state": {"method": "r²SCAN", "program": "dft", "energy_above_hull_meV_per_atom": 14, "magnetic_order": "antiferromagnetic"}, "notes_on_the_results": {"notes": ["At Ru, a coarser mesh of k-points changes the quadrupole coupling by 0.01 mm/s.", "At Ru the calculation gives a contact hyperfine field of zero.", "By Löwdin's projections, Ru's d orbitals hold 7.68 electrons, and dxy + dx²−y² − (dxz + dyz)/2 − dz² is −0.07, with z along the axis of Vzz. These counts move charge from anions to cations, so they compare only between sites with like neighbours, and to about 0.03 electron. A positive imbalance makes Vzz more positive, but uneven p orbitals, which aren't counted, often outweigh it.", "The remaining notes are on the crystal's structure and ground state.", "In its magnetic order, a distortion strains the crystal by up to 1.0%, which is averaged out in the structure that is given."]}, "run_times": {"this_property": ["r²SCAN single point with electric field gradients, 2 runs (20 atoms, spin-polarised): 79 s (420 k-points) and 1.9 min (768 k-points) on 16 vCPUs (AMD EPYC).", "r²SCAN single point (20 atoms, 392 k-points, spin-polarised): 1.7 min on 16 vCPUs (AMD EPYC).", "Together these used 78 vCPU-minutes."]}}